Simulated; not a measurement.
{"material": "NbSi₂ on AlN(10-10)", "family": "contacts to nitride semiconductors", "design": {"semiconductor": "AlN", "face": "(10-10)", "contact": "NbSi2"}, "name": "NbSi₂ on AlN(10-10)", "semiconductor": "AlN", "semiconductor_face": "(10-10)", "contact": "NbSi2", "contact_structure": "CrSi₂ type", "contact_space_group": "P6_222", "spin": "none, so any magnetic order is left out", "terminating_element": null, "segregated_element": null, "method": "Periodic cells of alternating semiconductor and contact, each with two interfaces and its own orientation of the contact, which takes the strain. The learned potential PET-MAD chose each cell's endings and arrangement. Our DFT code then relaxed all but the semiconductor's middle in r²SCAN (PAW, 480 eV). A barrier joins r²SCAN's Fermi level to the bulk's HSE06 band edges through the electrostatic potential in that middle, with spin–orbit coupling in the valence edge. It and the interface energy are means of the cell's two interfaces. The interface energy is against the bulk semiconductor and the strained contact, whose strain energy is the learned potential's, at the chemical potentials given, which are in the middle of any range that is left free, and against the pure element for any added atoms. That with no reservoir has each cell at the potentials that favour it least, of those that the two crystals allow. A relaxation has settled once its forces are under 0.12 eV/Å and the next step promises under 0.03 eV, or once they are under 0.35 eV/Å and two steps have gained under 0.03 eV.", "check_against_measurements": {"summary": "This method failed its comparison with measurements on such contacts. Against published electron barriers of 13 contacts on GaN and AlN, it was 1.16 eV off (root mean square), though studies of n-type and p-type layers differ by more than that among themselves. Within one study, the difference between two contacts was 1.00 eV off, which is worse than the 0.42 eV of predicting none. AlGaN₂, BN, most compounds and interface energies are unchecked. That comparison came before the search was made to favour stoichiometric faces, and a rerun of most of its cases was still worse than predicting none. The calculated gaps of GaN and AlN are 3.15 and 5.61 eV, against a measured 3.43 (Liu et al., MRS Proceedings) and 6.02 (Physical Review B 82, 075208, 2010). So these values are this method's, and aren't known to be a real contact's.", "properties": {}}, "notes": ["with one cell, the barrier is that of the arrangement found, and another search could give a different one", "every interface is clean and at 0 K; the search lets the outer 3 to 4 Å of each crystal mix, which for a reactive metal can take up most or all of the contact, as that may be only 11 Å thick", "the search is short and can miss the lowest arrangement, and the barriers have no image lowering or band bending", "the k-mesh is shifted to leave out the zone's centre, so states at a band's very edge aren't sampled; a negative barrier means that the Fermi level lies in the band, and its size is rough", "VASP supplied the band edges' small steps from the k-mesh to the true extrema, and the spin–orbit shift", "in choosing the cells, any more or less N than a stoichiometric face has was priced at whichever end of the semiconductor's range of chemical potentials favours it least"], "electron_barrier_eV": 2.1, "hole_barrier_eV": 3.51, "hse06_band_gap_eV": 5.61, "interface_energy_J_per_m2": 2.7, "interface_energy_with_no_reservoir_J_per_m2": 2.91, "values_are": "means over the cells", "cells_without_a_result": 0, "barrier_standard_error_eV": 0.27, "barrier_standard_error_is": "from the 0.27 eV by which such a contact's cells usually scatter", "chemical_potentials_against_the_elements_eV": {"Al": -1.63, "N": -1.63, "Nb": -0.8, "Si": -0.4}, "cells": [{"contact_face": "(10-10)", "contact_strains_percent": [3.7, -5.6], "area_angstrom2": 30.9, "formula": "Al36N36Nb10Si18", "electron_barrier_eV": 2.1, "hole_barrier_eV": 3.51, "interface_energy_J_per_m2": 2.7, "k_mesh": [6, 4, 1], "largest_force_eV_per_angstrom": 0.07, "relaxation_settled": true, "thickest_mixed_layer_angstrom": 0.0, "contact_atoms": 28, "contact_atoms_over_3.6_angstrom_from_the_semiconductors": 18, "structure_from_the_learned_potential": {"lattice_angstrom": [[0.0, 4.974, 0.0], [-6.212, 0.0, 0.0], [-2.978, -0.025, 37.87]], "species": ["Si", "Nb", "Nb", "Si", "Si", "Si", "Nb", "Al", "N", "N", "Al", "N", "Al", "N", "Al", "Al", "N", "N", "Al", "N", "N", "Al", "Al", "Al", "N", "Al", "N", "Al", "N", "Al", "N", "Al", "N", "Al", "N", "Al", "N", "Al", "N", "Al", "N", "Al", "N", "Al", "N", "Al", "N", "Al", "N", "Al", "N", "Al", "N", "Al", "N", "Al", "N", "Al", "N", "Al", "N", "Al", "N", "Al", "Al", "N", "N", "Al", "N", "N", "Al", "Al", "N", "Al", "N", "Al", "N", "N", "Al", "Nb", "Si", "Si", "Si", "Nb", "Nb", "Si", "Si", "Si", "Nb", "Si", "Si", "Si", "Nb", "Nb", "Si", "Si", "Si", "Nb", "Si", "Si"], "cartesian_positions_angstrom": [[-3.946, 1.69, -15.584], [-1.882, 2.905, -14.782], [-5.998, 0.498, -14.684], [-3.96, 4.199, -13.984], [-1.898, 0.418, -13.441], [-6.149, 2.852, -13.128], [-3.828, 1.82, -12.876], [-0.035, 5.004, -11.335], [-0.034, 3.092, -11.289], [-3.161, 3.01, -11.148], [-3.008, 4.849, -11.134], [-4.652, 0.605, -10.448], [-1.581, 2.449, -10.327], [-1.492, 0.565, -10.265], [-4.714, 2.514, -10.254], [-4.663, 4.988, -8.523], [-1.548, 3.068, -8.545], [-4.685, 3.093, -8.515], [-1.528, 4.961, -8.478], [-3.11, 0.595, -7.65], [-6.193, 0.598, -7.623], [-3.104, 2.494, -7.623], [-0.015, 2.492, -7.598], [0.005, 0.011, -5.809], [-0.003, 3.089, -5.834], [-3.108, 0.013, -5.82], [-3.106, 3.087, -5.848], [-1.553, 2.501, -4.931], [-1.553, 0.602, -4.931], [-4.659, 2.501, -4.931], [-4.659, 0.602, -4.931], [-4.659, 0.014, -3.138], [-4.659, 3.089, -3.138], [-1.553, 0.014, -3.138], [-1.553, 3.089, -3.138], [0.0, 2.501, -2.242], [0.0, 0.602, -2.242], [-3.106, 2.501, -2.242], [-3.106, 0.602, -2.242], [-3.106, 0.014, -0.448], [-3.106, 3.089, -0.448], [0.0, 0.014, -0.448], [0.0, 3.089, -0.448], [-4.659, 2.501, 0.448], [-4.659, 0.602, 0.448], [-1.553, 2.501, 0.448], [-1.553, 0.602, 0.448], [-1.553, 0.014, 2.242], [-1.553, 3.089, 2.242], [-4.659, 0.014, 2.242], [-4.659, 3.089, 2.242], [-3.106, 2.501, 3.138], [-3.106, 0.602, 3.138], [0.0, 2.501, 3.138], [0.0, 0.602, 3.138], [0.0, 0.014, 4.931], [0.0, 3.089, 4.931], [-3.106, 0.014, 4.931], [-3.106, 3.089, 4.931], [-1.55, 2.5, 5.82], [-1.553, 0.601, 5.848], [-4.664, 2.499, 5.809], [-4.656, 0.603, 5.833], [-4.642, 4.979, 7.597], [-1.554, 4.982, 7.622], [-4.677, 3.086, 7.623], [-1.55, 3.082, 7.65], [-3.132, 2.474, 8.48], [-6.185, 0.607, 8.513], [-3.111, 0.581, 8.544], [-6.208, 2.502, 8.522], [-6.153, 5.002, 10.251], [-3.17, 3.049, 10.269], [-3.073, 4.932, 10.326], [-0.009, 3.092, 10.448], [-1.652, 2.353, 11.128], [-1.494, 0.516, 11.145], [-4.62, 0.602, 11.288], [-4.627, 2.518, 11.344], [-0.792, 4.27, 12.855], [-4.701, 0.36, 13.126], [-2.725, 2.882, 13.439], [-0.669, 1.677, 13.971], [-4.846, 2.962, 14.663], [-2.749, 0.396, 14.77], [-0.684, 4.15, 15.57], [-2.778, 2.976, 16.169], [-4.844, 0.402, 16.142], [-0.696, 1.675, 16.841], [-4.842, 2.991, 17.473], [-2.765, 0.351, 17.487], [-0.694, 4.158, 18.189], [-4.838, 0.434, 18.924], [-2.774, 2.922, 18.93], [-0.703, 1.674, 19.672], [-2.767, 0.507, 20.376], [-4.847, 2.841, 20.369], [-0.706, 4.162, 21.017], [-4.83, 0.486, 21.68], [-2.767, 2.886, 21.712]]}, "structure_relaxed_in_r2scan": {"lattice_angstrom": [[0.0, 4.974, 0.0], [-6.212, 0.0, 0.0], [-3.072, -0.049, 37.957]], "species": ["Si", "Nb", "Nb", "Si", "Si", "Si", "Nb", "Al", "N", "N", "Al", "N", "Al", "N", "Al", "Al", "N", "N", "Al", "N", "N", "Al", "Al", "Al", "N", "Al", "N", "Al", "N", "Al", "N", "Al", "N", "Al", "N", "Al", "N", "Al", "N", "Al", "N", "Al", "N", "Al", "N", "Al", "N", "Al", "N", "Al", "N", "Al", "N", "Al", "N", "Al", "N", "Al", "N", "Al", "N", "Al", "N", "Al", "Al", "N", "N", "Al", "N", "N", "Al", "Al", "N", "Al", "N", "Al", "N", "N", "Al", "Nb", "Si", "Si", "Si", "Nb", "Nb", "Si", "Si", "Si", "Nb", "Si", "Si", "Si", "Nb", "Nb", "Si", "Si", "Si", "Nb", "Si", "Si"], "cartesian_positions_angstrom": [[-3.906, 1.771, -15.67], [-1.839, 2.993, -14.83], [-5.949, 0.575, -14.718], [-3.899, 4.302, -14.05], [-1.875, 0.514, -13.478], [-6.115, 2.877, -13.158], [-3.76, 1.905, -12.967], [-0.002, 5.041, -11.322], [-0.025, 3.121, -11.301], [-3.16, 3.05, -11.149], [-3.031, 4.91, -11.174], [-4.659, 0.621, -10.364], [-1.581, 2.475, -10.365], [-1.489, 0.591, -10.268], [-4.704, 2.526, -10.284], [-4.666, 4.996, -8.535], [-1.547, 3.08, -8.541], [-4.684, 3.1, -8.509], [-1.528, 4.976, -8.505], [-3.105, 0.6, -7.638], [-6.199, 0.605, -7.608], [-3.105, 2.502, -7.64], [-0.015, 2.499, -7.613], [0.003, 0.013, -5.822], [-0.003, 3.09, -5.823], [-3.108, 0.015, -5.836], [-3.106, 3.088, -5.839], [-1.553, 2.501, -4.931], [-1.553, 0.602, -4.931], [-4.659, 2.501, -4.931], [-4.659, 0.602, -4.931], [-4.659, 0.014, -3.138], [-4.659, 3.089, -3.138], [-1.553, 0.014, -3.138], [-1.553, 3.089, -3.138], [0.0, 2.501, -2.242], [0.0, 0.602, -2.242], [-3.106, 2.501, -2.242], [-3.106, 0.602, -2.242], [-3.106, 0.014, -0.448], [-3.106, 3.089, -0.448], [0.0, 0.014, -0.448], [0.0, 3.089, -0.448], [-4.659, 2.501, 0.448], [-4.659, 0.602, 0.448], [-1.553, 2.501, 0.448], [-1.553, 0.602, 0.448], [-1.553, 0.014, 2.242], [-1.553, 3.089, 2.242], [-4.659, 0.014, 2.242], [-4.659, 3.089, 2.242], [-3.106, 2.501, 3.138], [-3.106, 0.602, 3.138], [0.0, 2.501, 3.138], [0.0, 0.602, 3.138], [0.0, 0.014, 4.931], [0.0, 3.089, 4.931], [-3.106, 0.014, 4.931], [-3.106, 3.089, 4.931], [-1.551, 2.5, 5.836], [-1.552, 0.599, 5.839], [-4.662, 2.498, 5.822], [-4.656, 0.602, 5.822], [-4.64, 4.982, 7.612], [-1.551, 4.985, 7.64], [-4.67, 3.088, 7.608], [-1.551, 3.083, 7.639], [-3.13, 2.484, 8.505], [-6.182, 0.608, 8.507], [-3.109, 0.588, 8.539], [-6.202, 2.505, 8.535], [-6.158, 5.005, 10.28], [-3.17, 3.067, 10.269], [-3.071, 4.95, 10.362], [0.003, 3.099, 10.368], [-1.628, 2.404, 11.164], [-1.49, 0.547, 11.144], [-4.624, 0.623, 11.297], [-4.654, 2.543, 11.331], [-0.86, 4.348, 12.949], [-4.731, 0.372, 13.153], [-2.742, 2.962, 13.471], [-0.718, 1.767, 14.037], [-4.882, 3.024, 14.698], [-2.783, 0.464, 14.816], [-0.714, 4.215, 15.652], [-2.824, 3.062, 16.221], [-4.888, 0.436, 16.192], [-0.741, 1.744, 16.883], [-4.886, 3.082, 17.509], [-2.809, 0.386, 17.515], [-0.744, 4.219, 18.229], [-4.874, 0.485, 18.962], [-2.816, 2.972, 18.979], [-0.734, 1.731, 19.711], [-2.803, 0.592, 20.431], [-4.88, 2.87, 20.426], [-0.738, 4.227, 21.057], [-4.867, 0.573, 21.718], [-2.803, 2.922, 21.754]]}}], "notes_on_the_results": {"notes": ["the search could add or remove atoms at the chemical potentials given, as if from a reservoir, and the interface energy includes what that gained; had the two crystals been their only source, with pure elements left over, the same cells would give 2.91 J/m², or less if those elements reacted in turn"]}, "run_times": ["structure search with the learned potential PET-MAD (100 atoms): 424 s on 16 vCPUs (Intel Xeon).", "r²SCAN relaxation in our DFT code (100 atoms): 107 s on 16 vCPUs (AMD EPYC).", "r²SCAN single point in our DFT code (100 atoms): 178 s on 16 vCPUs (AMD EPYC)."]}